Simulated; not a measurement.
{"formula": "NiRhGe", "space_group": "Pnma", "property": "optical response and colour of a metal", "method": {"name": "r²SCAN", "program": "dft", "known_error": "In our tests on 21 metals, its reflectance near 633 nm missed the measured one by 4 percentage points in the median, but by 19 to 28 in copper, TiN and AuAl₂, and in an earlier test by 38 in VN."}, "notes": ["The spectrum is that of independent particles, without local fields or spin–orbit coupling. The free electrons' damping isn't calculated, but taken as 0.1 eV. The transitions between bands are smeared by 0.1 eV, and their lifetimes, which would smooth peaks and dips, are left out.", "A reflectance is a flat surface's at normal incidence, and the colour is that of its mirror reflection in daylight. They and ε are means over polarisations. The film is free-standing and has that mean ε, and the sunlight is AM1.5G. The sphere is far smaller than the wavelength, and a value for a range is a mean over photon energy.", "The lowest plasmon is taken as the first energy at which ε₁ rises through zero with an ε₂ under 2, or under 5 if that zero is sharp. The strongest peak of energy loss can lie far higher. Over 8 eV ε₁ often grazes zero, so the plasmon can be many eV wide, and another zero could have counted. Its energy hasn't been tested against measurement."], "structure": {"cell": {"a": 5.718, "b": 3.742, "c": 7.175}, "sites": [["Ni", "4c", 0.1449, 0.25, 0.0576], ["Rh", "4c", 0.0405, 0.25, 0.683], ["Ge", "4c", 0.2457, 0.25, 0.375]], "relaxed_in": "r²SCAN", "starting_structure": "a calculated one from the Open Quantum Materials Database"}, "values": {"unscreened_plasma_energy_of_free_electrons_eV": 2.73, "least_unscreened_plasma_energy_over_polarisations_eV": 2.36, "polarisation_of_plasmon_and_onset": "along b", "lowest_plasmon_eV": 19.86, "interband_onset_eV": null, "reflectance_percent": {"450 nm": 48, "550 nm": 47, "633 nm": 53, "650 nm": 54}, "permittivity_at_633_nm": {"ε1": 0.95, "ε2": 20}, "interband_ε2": {"0.5 eV": 54, "0.75 eV": 45, "1 eV": 32, "1.25 eV": 24, "1.5 eV": 28, "2 eV": 19, "3 eV": 15, "5 eV": 8.2}, "colour_CIELAB": {"L*": 75, "a*": 4, "b*": 0, "C*": 4}, "sunlight_absorbed_by_an_opaque_piece_percent": 46, "daylight_through_a_10_nm_film_percent": 26, "width_of_hyperbolic_range_eV": 0.0, "absorption_of_a_small_sphere_in_water_um2_per_um3": {"400 to 700 nm": 14, "700 to 1350 nm": 4.8}, "mean_interband_ε2_from_800_to_2500_nm": 35}, "ground_state": {"method": "r²SCAN", "program": "dft", "energy_above_hull_meV_per_atom": 0, "magnetic_order": "none"}, "notes_on_the_results": {"notes": ["The free electrons' plasma energy is 2.73 eV (2.4 along a, 3.1 along b and 2.6 along c). The plasmon is given for light polarised along b, where the crystal conducts best. That polarisation's ε₁ first rises through zero at 0.44 eV, but with an ε₂ of 62 that is too damped to count as a plasmon. The lowest zero that is sharp, or has little loss, is the plasmon at 19.86 eV.", "For light polarised along b, the ε₂ of the transitions between bands is already over 1 at 0.3 eV, the lowest energy that is looked at, so no onset is given. A clear window, in which it stays under 1 just above the plasmon, is looked for only where the plasmon lies under 5 eV.", "At 633 nm, by axis, ε is 1.1 + 20i along a, 2.6 + 22i along b and −0.85 + 17i along c.", "The absorption of a small sphere of it in water has no strong, clear peak between 0.5 and 5 eV, but rises to 47 μm² per μm³ by 5 eV. The sphere's plasmon needs ε₁ near −3.5 and a small ε₂.", "From 5.89 eV to 6.84 eV, ε₁ is negative for one polarisation and positive for another, and that is the widest of several such stretches. But to count as hyperbolic it has to be larger in size than ε₂ in both, and no such range is 0.05 eV wide. Within that stretch it comes nearest at 6.44 eV, where ε is 1.5 + 8.6i along a, −0.86 + 7.7i along b and −1.4 + 7.9i along c."]}, "run_times": {"this_property": ["r²SCAN single point with independent-particle optics (12 atoms, 360 k-points, 90-point k-mesh for the optics, 189 bands, k·p interpolation between the k-points): 3.4 min on 4 vCPUs (AMD EPYC)."]}}